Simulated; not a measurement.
{"formula": "ZrSnBr6", "space_group": "C2/m", "property": "spin–orbit splittings at the band edges", "method": {"name": "r²SCAN with spin–orbit coupling", "program": "dft", "known_error": "In our tests on 11 semiconductors with no atom heavier than tellurium, r²SCAN's split-off energies were typically 5% under the measured ones (in Carrier and Wei, arXiv:cond-mat/0403409), while its gaps are usually too narrow, and its spin splittings have had only one test against measurement (Sakano et al., arXiv:1205.3005)."}, "notes": ["The bands, and so the gap, were made self-consistent with spin–orbit coupling, with no atom moved.", "The crystal has an inversion, which with time reversal keeps every level twofold, so no band's spins are split.", "Coordinates of k are in the reciprocal axes of the conventional cell.", "The remaining notes are on the crystal's structure and ground state.", "The gap of a halide in r²SCAN+rVV10 is typically 25 to 35% too narrow, by our tests."], "structure": {"cell": {"a": 6.963, "b": 11.431, "c": 6.874, "beta": 107.03}, "sites": [["Zr", "2a", 0, 0, 0], ["Sn", "2d", 0, 0.5, 0.5], ["Br", "4i", 0.2482, 0, 0.7781], ["Br", "8j", 0.2173, 0.1637, 0.2353]], "relaxed_in": "r²SCAN+rVV10", "starting_structure": "a calculated one from the Alexandria database"}, "values": {"r²SCAN_gap_without_the_coupling_eV": 2.0, "r²SCAN_gap_with_the_coupling_eV": 1.96, "valence_top_at": "zone-boundary point k = (0, 0, 0.5)", "conduction_bottom_at": "zone-boundary point k = (0, 1, 0.5)", "valence_spin_splitting_meV": 0, "valence_spin_splitting_coefficient_α_eV_Å": 0, "conduction_spin_splitting_meV": 0, "conduction_spin_splitting_coefficient_α_eV_Å": 0}, "ground_state": {"method": "r²SCAN+rVV10", "program": "dft", "energy_above_hull_meV_per_atom": 30, "magnetic_order": "none"}, "notes_on_the_results": {"notes": ["Without the coupling, neither edge is a threefold level that lies clear of the other bands, so no split-off energy is given."]}, "run_times": {"this_property": ["r²SCAN single point, 2 runs (8 atoms): 8 s (32 k-points) and 11 s (160 k-points) on 4 vCPUs (AMD EPYC).", "r²SCAN single point with band energies, 2 runs (8 atoms, 32 k-points): 9 s (bands at 29 k-points) and 11 s (bands at 64 k-points) on 4 vCPUs (AMD EPYC).", "r²SCAN+SOC single point with band energies (8 atoms, 32 k-points, with a search for the band edges over many further k-points): 7 s on 16 vCPUs (AMD EPYC).", "Together these used 4.5 vCPU-minutes."]}}